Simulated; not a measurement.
{"formula": "Sc3SiSe2", "space_group": "Immm", "property": "Bader charges", "method": {"name": "r²SCAN, with Bader's analysis of the density", "program": "our DFT code", "known_error": "In our tests on over 100 crystals, our DFT code's and VASP's mean charges of an element differed by 0.01 e in the median, and by about 0.3 e at most, in perchlorates, where our DFT code's match a calculation with all the electrons."}, "notes": ["A Bader charge is not an oxidation state: in a salt it's usually smaller, and in an alloy it also counts how the atoms share the space.", "Our own script averages the atoms' charges, and gives any maximum of the density on a bond between two like atoms of a non-metal or metalloid to those atoms.", "Electrons between the atoms, as in an electride, count as an atom's unless the density has a maximum there."], "values": {"mean_charges_e": {"Sc": 1.62, "Si": -1.96, "Se": -1.44}, "mean_basin_volumes_Å3": {"Sc": 11.4, "Si": 30.3, "Se": 29.2}}, "structure": {"cell": {"a": 3.857, "b": 5.446, "c": 11.713}, "sites": [["Sc", "2a", 0, 0, 0], ["Sc", "4i", 0, 0, 0.3441], ["Si", "2d", 0.5, 0, 0.5], ["Se", "4j", 0.5, 0, 0.1694]], "relaxed_in": "r²SCAN", "starting_structure": "a calculated one from the Alexandria database"}, "ground_state": {"method": "r²SCAN", "program": "our DFT code", "energy_above_hull_meV_per_atom": 0, "magnetic_order": "none"}, "run_times": {"this_property": ["Our DFT code, r²SCAN single point with Bader charges (6 atoms, 960 k-points): 28 s on 4 vCPUs (AMD EPYC)."]}}